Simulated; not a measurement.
{"formula": "BaCuF5", "space_group": "Imma", "property": "orbital make-up of the electronic states", "method": {"name": "r²SCAN, with Löwdin's projections of the states", "program": "our DFT code", "known_error": "In our tests on 61 crystals, our DFT code and VASP agreed within 0.05 eV on a centre and 1 point on a share nine times in ten, but another choice of orbitals often changes a share by 10 to 60% of itself, and typically moves a centre by 0.1 eV, or by 0.3 for an early metal's d and 0.7 for a metal's p."}, "notes": ["Our DFT code projects the states on free atoms' orbitals, made orthogonal by Löwdin's method, and our own script averages over energy, so counts and shares are approximate.", "A shell's centre is the mean energy of the middle 80% of its filled states, over all its element's atoms, and its marks are the means around their 10% and 90% points. Its count includes its share of the bonds, so a formally empty shell has one too.", "What a shell has below the lowest energy that is counted, as in the 2s bands of N, O and F, is left out, so its count can be short.", "Energies are from the valence-band top, and states are counted down to −12 eV, or −17 for Ba 5p. A shell may have gaps between its marks, so its centre is a mean and needn't be a level. Weight in a distant band can pull a mark far out, and the centre too.", "The shares of the highest filled and the lowest empty state are means over any states that are degenerate with them. Those within 0.3 eV can differ, since a flatter band nearby can outweigh that state.", "The rest of the states lies in shells that aren't named, such as most elements' outer s, or in no orbital, as between the atoms. Most metals' empty p shells aren't projected on, so their neighbours' counts and shares take in part of that weight.", "The empty d shell of Ba is projected on for the shares, and not for the counts.", "The d shell of Ba is wide enough to take in part of the neighbours' states, so its weight in the filled states can be too high.", "These states are calculated without spin–orbit coupling, which would split Ba 5p.", "The remaining notes are on the crystal's structure and ground state.", "r²SCAN can choose the wrong magnetic order, or give one to a crystal that really has none."], "caution": "The crystal's structure or ground state is in some doubt; see the notes after the results.", "values": {"filled_shells": {"Ba 5p": {"electrons_per_atom": 5.9, "centre_eV": -9.14, "lower_mark_eV": -9.4, "upper_mark_eV": -7.9}, "Cu 3d": {"electrons_per_atom": 8.7, "centre_eV": -3.37, "lower_mark_eV": -5.4, "upper_mark_eV": -0.9}, "F 2p": {"electrons_per_atom": 5.7, "centre_eV": -1.96, "lower_mark_eV": -4.4, "upper_mark_eV": -0.6}}, "shares_within_0.3_eV_of_the_valence_band_top_percent": {"F 2p": 74, "Cu 3d": 22, "Ba 5d": 1, "the rest": 3}, "shares_within_0.3_eV_of_the_conduction_band_bottom_percent": {"Cu 3d": 60, "F 2p": 37, "the rest": 3}, "shares_of_the_highest_filled_state_percent": {"F 2p": 68, "Cu 3d": 27, "Ba 5d": 1, "the rest": 4}, "shares_of_the_lowest_empty_state_percent": {"Cu 3d": 62, "F 2p": 34, "Ba 5d": 1, "the rest": 3}}, "structure": {"cell": {"a": 7.636, "b": 7.498, "c": 7.449}, "sites": [["Ba", "4e", 0, 0.25, 0.4646], ["Cu", "4a", 0, 0, 0], ["F", "4e", 0, 0.25, 0.0639], ["F", "8f", 0.245, 0, 0], ["F", "8h", 0, 0.0433, 0.7535]], "relaxed_in": "r²SCAN", "starting_structure": "a calculated one from the Alexandria database"}, "ground_state": {"method": "r²SCAN", "program": "our DFT code", "energy_above_hull_meV_per_atom": 48, "magnetic_order": "antiferromagnetic"}, "notes_on_the_results": {"notes": ["The highest energy at which Ba 5p holds most of the states is −8.76 eV, and the next band begins 2.55 eV above that.", "The remaining notes are on the crystal's structure and ground state.", "Another structure of this formula, one built by analogy with a form of CuMgF₅, in space group P-1, lies 24 meV per atom below the crystal.", "Without a U, the gap in r²SCAN of a compound with moments on an open d shell can be several times too narrow."]}, "run_times": {"this_property": ["Our DFT code, r²SCAN single point with density of states, 2 runs (14 atoms, 5×5×5 k-mesh, 11×11×11 k-mesh for the density of states, spin-polarised): 51 to 64 s each on 16 vCPUs (AMD EPYC).", "Of these, the runs added for the analysis of the shells (methods run: r²SCAN) used 17 vCPU-minutes.", "Of these, the runs added for the analysis of the band edges (methods run: r²SCAN) used 14 vCPU-minutes.", "A calculation may also rest on runs that weren't added for it."]}}